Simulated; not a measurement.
{"material": "amorphous SiO₂/largely crystalline HfO₂ with an oxide layer of 75% La and 25% Sm", "family": "dipole layers between amorphous silica and largely crystalline hafnia", "design": {"dopant": "La", "codopant": "Sm", "share": 25}, "added_cations_1e14_per_cm2": {"La": 5.44, "Sm": 1.81}, "method": "Learned potentials made this structure. NEP89 quenched the two films, and PET-MAD relaxed them, and then, with every mass set to 25 u, melted the middle of the stack at 5000 K, held it at 3200 K for 4.5 ps, cooled it to 1400 K in 9 ps and then to 100 K, and relaxed it. r²SCAN in our DFT code at 500 eV (PAW, Γ point, dipole correction) then relaxed it for up to 12 steps, towards 0.12 eV/Å. Atoms tagged 0 stayed where the potentials put them, and those tagged 2 moved as one body. The undoped stacks' and crystalline oxides' values were calculated beforehand in our DFT code, with the same PAW files. A threshold shift is the vacuum step of a blank, which is the same stack with a layer of HfO₂, less this stack's. The learned potential is poor for open 4f shells, so it melted Y in place of Sm, and only the DFT relaxation tells the two apart. There Sm is trivalent, with its 4f electrons held in the core, so their levels are left out of the gap.", "check_against_measurements": "This method missed its check: for six elements, differences between mean shifts were 0.32 V off, where 0.25 was allowed and predicting no change gives 0.44. That supports a large change's direction, and not its size. The other quantities are unchecked. No measured shift was compared for Sm.", "limits": "There is no silicon channel, gate metal or fixed charge, and the layer was put at the interface by hand. The potentials have no explicit long-range electrostatics. PET-MAD's energies favour large dipoles more than r²SCAN's do, so it probably exaggerates differences between layers. The slab's free faces can set its gap. The melt's height is fixed by an assumed volume for each oxide, which the added thickness mostly repeats.", "note": "This is one small glass. Its step scatters from glass to glass by 0.6 to 1.2 V, depending on the layer, so only the mean of many is a prediction. A state's shares are as our DFT code divides it among the atoms, and another division would give other shares.", "caution": "Some of these results are doubtful; see the notes after them.", "zero_of_the_shifts": "The blank only adds HfO₂ to HfO₂, which should shift nothing, yet its vacuum step lies 0.26 ± 0.05 V from that of the stack with no layer, for an unknown cause. So the zero of these shifts is unsure by about that much, and those from the blank were mostly more negative than the measured ones.", "threshold_shift_of_all_cells_V": {"mean": -0.629, "standard_error": 0.072, "cells": 127, "mean_from_the_stack_with_no_layer": -0.373}, "r2SCAN": {"vacuum_step_hafnia_less_silica_eV": -0.138, "slab_gap_eV": 3.94, "highest_filled_state_shares": {"Si": 0.0, "O": 0.95, "Hf": 0.05, "La": 0.0, "Sm": 0.0}, "lowest_empty_state_shares": {"Si": 0.04, "O": 0.47, "Hf": 0.06, "La": 0.41, "Sm": 0.02}, "threshold_shift_V": -1.463, "largest_force_left_eV_per_angstrom": 0.086, "dopants": {"La": {"effective_coordination_number": 5.09, "oxygen_bond_angstrom": 2.405, "share_of_its_oxygens_on_Si": 0.18, "share_of_its_oxygens_on_Hf": 0.79}, "Sm": {"effective_coordination_number": 5.07, "oxygen_bond_angstrom": 2.279, "share_of_its_oxygens_on_Si": 0.3, "share_of_its_oxygens_on_Hf": 0.7}}, "Si_O_Si_bridges": 45, "oxygens_on_one_Si": 6, "O_O_bonds": 0}, "structure_from_the_learned_potentials": {"cell_angstrom": [10.5, 10.5, 30.0], "elements": "Si Si Si Si O Si O O O O O O O O Si O Si O O O O Si Si O Si O Si Si O Si O Si O O Si O O Si Si O Si O O O Si O Si O O O O O O O O Si O O O Si O O O O O O Si O O O Si O O O O Hf Hf Hf O O Hf O Hf O Hf O O Hf O O Hf Hf O O Hf Hf O O Hf Hf O O O O Hf O O Hf O Hf O O Hf O O O O O O O Hf O O O O Hf Hf O O O O O Hf Hf O O O O O O O O Hf Hf O La O O Sm O La Sm O O O O La O La O La O La O", "tags": "10110101010010101001100110010000001010010001110011011111001011010101111012222222211112211112212111111122111221212121221211121121221112221212222211111111111111111111", "positions_angstrom": [[4.389, 10.202, 13.765], [0.029, 0.477, 6.469], [4.348, 1.152, 11.178], [1.473, 0.951, 10.113], [0.359, 4.674, 5.83], [10.086, 3.34, 10.847], [9.82, 3.483, 7.852], [8.928, 0.705, 12.697], [0.684, 6.24, 8.04], [7.423, 9.008, 12.54], [0.181, 1.954, 5.818], [3.672, 9.9, 8.121], [0.116, 7.192, 10.34], [10.15, 7.222, 5.841], [4.49, 3.883, 9.763], [7.643, 7.976, 5.919], [10.38, 5.923, 9.377], [6.54, 6.491, 7.717], [8.519, 3.264, 5.549], [4.993, 10.426, 10.334], [1.631, 7.914, 12.517], [5.299, 6.483, 8.729], [2.772, 0.63, 7.52], [4.736, 1.03, 12.78], [8.6, 9.853, 11.865], [7.267, 3.893, 7.771], [9.726, 9.904, 8.99], [3.174, 4.93, 12.022], [4.418, 3.445, 8.22], [9.18, 8.419, 6.346], [9.658, 9.838, 5.67], [4.358, 3.107, 6.65], [4.987, 6.878, 5.638], [2.139, 1.494, 8.748], [0.191, 4.896, 13.265], [1.559, 10.446, 6.678], [4.004, 8.918, 12.862], [0.732, 6.16, 6.41], [6.57, 6.749, 6.129], [5.275, 7.996, 9.32], [3.713, 6.039, 6.301], [9.44, 8.628, 7.964], [3.912, 6.239, 7.905], [4.942, 2.527, 10.572], [4.263, 9.24, 9.495], [3.662, 6.477, 11.881], [8.556, 4.02, 8.726], [9.779, 0.637, 7.914], [6.223, 10.18, 18.874], [10.071, 6.328, 12.791], [2.232, 6.563, 5.908], [0.417, 1.991, 10.721], [5.446, 5.233, 9.782], [9.967, 8.947, 12.154], [8.62, 3.211, 10.133], [0.158, 7.533, 11.9], [7.074, 5.351, 5.478], [8.817, 5.601, 9.049], [9.876, 3.695, 12.426], [9.993, 3.36, 6.241], [0.376, 4.603, 10.2], [2.716, 0.91, 11.173], [3.708, 4.437, 5.953], [0.69, 10.059, 9.766], [3.584, 1.677, 6.561], [1.724, 4.86, 12.766], [7.146, 3.866, 6.147], [3.106, 4.334, 10.491], [3.064, 8.625, 10.414], [8.628, 9.984, 10.199], [3.14, 7.979, 11.89], [5.812, 2.971, 5.916], [2.182, 2.15, 17.741], [0.762, 6.638, 24.469], [7.765, 6.638, 24.462], [4.265, 0.019, 22.991], [6.014, 2.684, 24.092], [7.764, 0.021, 22.993], [6.014, 4.154, 22.699], [9.516, 6.682, 22.506], [9.513, 2.683, 24.098], [5.728, 9.901, 14.598], [1.011, 8.361, 18.203], [7.217, 2.78, 20.026], [4.138, 9.177, 19.154], [6.015, 6.682, 22.506], [9.515, 4.154, 22.708], [4.022, 3.362, 17.65], [8.282, 8.165, 20.198], [4.175, 5.284, 20.911], [9.533, 9.869, 20.21], [7.765, 5.269, 22.989], [7.76, 3.831, 24.519], [7.963, 6.275, 18.42], [0.764, 5.271, 22.994], [7.384, 8.381, 14.536], [4.213, 9.64, 17.239], [2.771, 7.645, 19.152], [2.636, 0.386, 16.741], [9.14, 2.774, 20.701], [7.004, 8.616, 16.609], [3.114, 0.193, 14.636], [2.511, 1.434, 22.509], [2.513, 9.407, 22.708], [9.624, 1.104, 17.292], [0.657, 0.255, 20.96], [9.412, 3.077, 16.858], [0.762, 0.021, 22.995], [6.016, 1.431, 22.509], [7.15, 8.13, 18.531], [2.51, 6.685, 22.511], [4.481, 1.681, 16.474], [4.264, 5.27, 22.99], [9.29, 1.255, 19.269], [4.266, 6.636, 24.464], [1.625, 8.947, 16.376], [9.513, 9.406, 22.703], [4.265, 3.829, 24.517], [5.734, 4.418, 17.571], [6.015, 9.403, 22.702], [6.039, 1.159, 20.329], [7.784, 0.218, 20.976], [8.297, 4.997, 20.817], [0.764, 1.388, 24.469], [5.429, 7.556, 19.2], [9.568, 6.52, 20.068], [2.514, 2.683, 24.095], [0.273, 3.239, 19.852], [7.763, 9.08, 24.519], [0.761, 9.081, 24.52], [0.286, 8.2, 20.172], [8.133, 0.787, 16.092], [2.497, 5.971, 20.178], [2.513, 7.933, 24.096], [4.265, 9.078, 24.518], [0.764, 3.831, 24.522], [0.708, 5.536, 20.906], [7.764, 1.388, 24.468], [4.298, 10.495, 20.756], [4.263, 1.387, 24.464], [2.514, 4.156, 22.706], [9.513, 1.434, 22.512], [6.014, 7.932, 24.092], [9.513, 7.932, 24.092], [9.263, 8.605, 14.886], [0.606, 9.588, 14.401], [2.739, 4.624, 18.712], [6.737, 3.235, 14.827], [6.094, 0.174, 16.668], [10.342, 4.528, 14.772], [8.707, 2.33, 14.316], [4.595, 2.955, 14.515], [0.298, 6.412, 18.279], [2.222, 10.151, 18.696], [4.613, 2.378, 19.423], [4.232, 4.112, 12.847], [2.182, 1.783, 20.116], [9.792, 9.552, 18.139], [0.94, 4.258, 17.053], [0.63, 0.886, 15.961], [7.548, 5.046, 16.254], [3.197, 3.993, 15.909], [6.173, 4.976, 19.822], [7.118, 6.488, 14.675]]}, "structure_after_r2SCAN": {"cell_angstrom": [10.5, 10.5, 30.0], "elements": "Si Si Si Si O Si O O O O O O O O Si O Si O O O O Si Si O Si O Si Si O Si O Si O O Si O O Si Si O Si O O O Si O Si O O O O O O O O Si O O O Si O O O O O O Si O O O Si O O O O Hf Hf Hf O O Hf O Hf O Hf O O Hf O O Hf Hf O O Hf Hf O O Hf Hf O O O O Hf O O Hf O Hf O O Hf O O O O O O O Hf O O O O Hf Hf O O O O O Hf Hf O O O O O O O O Hf Hf O La O O Sm O La Sm O O O O La O La O La O La O", "tags": "10110101010010101001100110010000001010010001110011011111001011010101111012222222211112211112212111111122111221212121221211121121221112221212222211111111111111111111", "positions_angstrom": [[4.432, 10.218, 13.762], [0.029, 0.477, 6.469], [4.359, 1.161, 11.167], [1.472, 0.962, 10.117], [0.359, 4.674, 5.83], [10.084, 3.357, 10.852], [9.82, 3.483, 7.852], [8.871, 0.749, 12.674], [0.684, 6.24, 8.04], [7.437, 8.981, 12.533], [0.181, 1.954, 5.818], [3.672, 9.9, 8.121], [0.108, 7.235, 10.32], [10.15, 7.222, 5.841], [4.481, 3.896, 9.76], [7.643, 7.976, 5.919], [10.375, 5.942, 9.383], [6.54, 6.491, 7.717], [8.519, 3.264, 5.549], [5.009, 10.446, 10.31], [1.632, 7.951, 12.502], [5.299, 6.483, 8.729], [2.772, 0.63, 7.52], [4.761, 1.029, 12.753], [8.587, 9.875, 11.872], [7.267, 3.893, 7.771], [9.726, 9.904, 8.99], [3.164, 4.977, 11.972], [4.418, 3.445, 8.22], [9.18, 8.419, 6.346], [9.658, 9.838, 5.67], [4.358, 3.107, 6.65], [4.987, 6.878, 5.638], [2.139, 1.494, 8.748], [0.19, 4.957, 13.239], [1.559, 10.446, 6.678], [4.03, 8.926, 12.866], [0.732, 6.16, 6.41], [6.57, 6.749, 6.129], [5.268, 8.0, 9.31], [3.713, 6.039, 6.301], [9.44, 8.628, 7.964], [3.912, 6.239, 7.905], [4.933, 2.545, 10.565], [4.271, 9.252, 9.495], [3.652, 6.519, 11.812], [8.556, 4.02, 8.726], [9.779, 0.637, 7.914], [6.323, 10.228, 18.9], [10.058, 6.372, 12.738], [2.232, 6.563, 5.908], [0.424, 2.011, 10.726], [5.451, 5.233, 9.775], [9.986, 9.016, 12.149], [8.623, 3.215, 10.132], [0.152, 7.598, 11.881], [7.074, 5.351, 5.478], [8.817, 5.601, 9.049], [9.893, 3.729, 12.427], [9.993, 3.36, 6.241], [0.37, 4.621, 10.198], [2.724, 0.926, 11.164], [3.708, 4.437, 5.953], [0.69, 10.071, 9.759], [3.584, 1.677, 6.561], [1.724, 4.916, 12.733], [7.146, 3.866, 6.147], [3.083, 4.36, 10.447], [3.06, 8.677, 10.414], [8.625, 9.987, 10.191], [3.142, 8.02, 11.887], [5.812, 2.971, 5.916], [2.159, 2.228, 17.75], [0.85, 6.71, 24.503], [7.854, 6.71, 24.496], [4.353, 0.091, 23.026], [6.102, 2.756, 24.126], [7.853, 0.093, 23.027], [6.103, 4.226, 22.734], [9.605, 6.754, 22.541], [9.602, 2.755, 24.133], [5.781, 9.938, 14.586], [1.126, 8.434, 18.277], [7.284, 2.84, 20.086], [4.247, 9.255, 19.158], [6.104, 6.754, 22.54], [9.603, 4.226, 22.742], [4.059, 3.435, 17.705], [8.375, 8.247, 20.152], [4.271, 5.359, 20.949], [9.612, 9.964, 20.229], [7.853, 5.341, 23.023], [7.849, 3.903, 24.554], [8.016, 6.31, 18.427], [0.853, 5.343, 23.029], [7.385, 8.35, 14.548], [4.32, 9.709, 17.246], [2.871, 7.727, 19.221], [2.718, 0.449, 16.756], [9.222, 2.872, 20.763], [7.09, 8.692, 16.597], [3.17, 0.21, 14.636], [2.599, 1.506, 22.544], [2.602, 9.479, 22.742], [9.835, 1.21, 17.349], [0.74, 0.322, 20.987], [9.526, 3.164, 16.881], [0.851, 0.093, 23.029], [6.104, 1.503, 22.543], [7.218, 8.175, 18.516], [2.599, 6.757, 22.545], [4.443, 1.751, 16.507], [4.353, 5.342, 23.025], [9.346, 1.348, 19.297], [4.354, 6.708, 24.499], [1.724, 8.962, 16.421], [9.602, 9.478, 22.737], [4.354, 3.901, 24.552], [5.796, 4.423, 17.58], [6.104, 9.475, 22.736], [6.132, 1.207, 20.375], [7.862, 0.28, 21.008], [8.393, 5.066, 20.841], [0.852, 1.46, 24.504], [5.502, 7.605, 19.174], [9.659, 6.594, 20.096], [2.602, 2.755, 24.129], [0.356, 3.3, 19.931], [7.851, 9.152, 24.554], [0.85, 9.153, 24.554], [0.367, 8.276, 20.212], [8.407, 0.787, 16.104], [2.592, 6.052, 20.244], [2.601, 8.005, 24.13], [4.353, 9.15, 24.553], [0.853, 3.903, 24.556], [0.795, 5.625, 20.938], [7.853, 1.46, 24.503], [4.393, 10.557, 20.786], [4.352, 1.459, 24.498], [2.603, 4.228, 22.74], [9.602, 1.506, 22.547], [6.103, 8.004, 24.126], [9.602, 8.004, 24.127], [9.285, 8.475, 14.854], [0.624, 9.53, 14.508], [2.815, 4.7, 18.764], [6.846, 3.156, 14.937], [6.239, 0.351, 16.674], [10.381, 4.621, 14.761], [8.844, 2.333, 14.361], [4.648, 3.037, 14.53], [0.375, 6.5, 18.294], [2.342, 10.235, 18.717], [4.691, 2.416, 19.417], [4.245, 4.17, 12.772], [2.279, 1.832, 20.158], [9.973, 9.682, 18.165], [1.041, 4.4, 17.054], [0.757, 0.924, 15.907], [7.646, 5.057, 16.321], [3.232, 4.115, 15.961], [6.256, 5.027, 19.856], [7.071, 6.47, 14.717]]}, "notes_on_the_results": {"known_limit": "Where our DFT code holds a lanthanide's 4f shell in the core, it uses pslibrary's PAW files with an added f projector. That projector was set by agreement with VASP, so a repeat in VASP isn't wholly independent. "}, "run_times": ["melt and quench of 2 cells with the learned potential PET-MAD, 64 runs (164 atoms): 2,258 to 6,462 s each on 4 vCPUs (AMD EPYC, Intel Xeon).", "r²SCAN relaxation in our DFT code, 128 runs (164 atoms): 135 to 974 s each on 16 vCPUs (AMD EPYC, Intel Xeon).", "HSE06 single point in our DFT code, 4 runs (164 atoms): 419 to 680 s each on 16 vCPUs (AMD EPYC, Intel Xeon)."]}